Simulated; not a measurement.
{"formula": "LaRh4O8", "space_group": "R-3m", "property": "a calculation that gave no result", "of": {"calculation": "magnetocrystalline anisotropy", "settings": {"functional": "r2SCAN", "self-consistent": false}}, "method": {"name": "magnetocrystalline anisotropy, for the crystal as relaxed in r²SCAN", "program": "dft"}, "notes": ["The remaining notes are on the crystal's structure and ground state.", "Without a U, r²SCAN can turn an insulating oxide or halide with moments into a metal.", "r²SCAN can give a metal moments that are too large, or that the real one lacks, and can choose the wrong order."], "caution": "The crystal's structure or ground state is in some doubt; see the notes after the results.", "structure": {"cell": {"a": 6.156, "c": 16.311}, "sites": [["La", "3a", 0, 0, 0], ["Rh", "3b", 0, 0, 0.5], ["Rh", "9d", 0.5, 0, 0.5], ["O", "6c", 0, 0, 0.2228], ["O", "18h", 0.1664, 0.8336, 0.5626]], "relaxed_in": "r²SCAN", "starting_structure": "a calculated one from the Alexandria database"}, "ground_state": {"method": "r²SCAN", "program": "dft", "energy_above_hull_meV_per_atom": 60, "magnetic_order": "ferromagnetic", "kind_of_order_is_decided_in_this_method": false}, "notes_on_the_results": {"notes": ["The anisotropy is not settled, since the spins' response to spin–orbit coupling could not be solved.", "The remaining notes are on the crystal's structure and ground state.", "The magnetic order is undecided, since a rougher run with opposed spins, which are slight within the atomic spheres, ended near or below parallel spins and wasn't followed up.", "The ground state's Fermi level lies about 0.3 eV below a gap of about 1.5 eV, with 1 hole between them for every 13 atoms."]}, "run_times": {"this_calculation": ["r²SCAN single point with force-theorem magnetic anisotropy, stopped by an error (13 atoms, 6×6×6 k-mesh, spin-polarised): 23 s on 16 vCPUs (AMD EPYC)."]}}